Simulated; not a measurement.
{"material": "amorphous Ge₂₆Sb₂₁Se₃₀Te₂₃", "family": "selector and phase-change alloys", "design": {"base": "Te", "second": "Ge", "second_percent": 26, "third": "Se", "third_percent": 30, "fourth": "Sb", "fourth_percent": 21}, "nominal_atomic_percent": {"Ge": 26.0, "Sb": 21.0, "Se": 30.0, "Te": 23.0}, "method": "One cell of this glass, which learned potentials quenched from the melt and DFT then relaxed. One cell's values scatter about the glass's. The melts were cooled under a load, which was chosen to bring six trial glasses near their measured densities. So fast a quench leaves more disorder than a real glass has, and the composition may really crystallise or unmix. VASP then calculated the cells in r²SCAN+rVV10 at one k-point, without spin. A cell counts as relaxed if no force is over 0.15 eV/Å. A learned potential proposes how the ions follow a strain or a field, and directions in which it slides are pinned. That can leave one cell's modulus a fifth too high. The moduli are Voigt's averages, an upper bound. Neighbours are counted within 0.4 Å of the sum of their covalent radii but not across four-membered rings, and their means are over the atoms. The mean bond length averages each kind of bond's median. The formation energy is from the elements' crystals and molecules, whose runs had their own cutoff and k-meshes, with no correction. The electrons' responses are plain r²SCAN's. The spectrum is of independent electrons on a finer mesh, with the empty bands raised by HSE06's shift. Tauc's line is fitted where α is 100,000 to 400,000 per cm. The index is at 1550 nm, from that spectrum alone. The index leaves out the defects' absorption, below the Tauc gap or under 0.25 eV in r²SCAN. A nearly gapless cell's index can be a fifth from the others'.", "check_against_measurements": {"summary": "Against measurements on chalcogenide films and glasses, this method's mean error, and its root-mean-square error in a change, were: density 3% low and 4% (32 cases, and 1 with no value); Young's modulus 14% low and 20% (32 cases); index 7% high and 11% (18 cases); dielectric constant κ 4% high and 24% (8 cases, and 2 with no value); Tauc gap 22% low and 29% (27 cases). Over amorphous materials of all sorts, they were 1% high and 2% for 50 bond lengths, and 1% high and 13% for 53 coordination numbers. Between like materials the Tauc gap did no better than predicting no change. There were too few cases to judge dielectric constant κ. No formation energy or thermal conductivity was compared.", "properties": {"density": {"bar": "met", "least_change_taken_as_resolved": "10%"}, "Young's modulus": {"bar": "missed, with an error in a change of 20%, against a bar of 13% and 44% for predicting no change", "least_change_taken_as_resolved": "22%"}, "refractive index": {"bar": "missed, with an error in a change of 11%, against a bar of 3.5% and 22% for predicting no change", "least_change_taken_as_resolved": "13%"}, "mean bond length": {"bar": "missed, with an error in a change of 2.7% among films, against a bar of 2% and 22% for predicting no change", "least_change_taken_as_resolved": "4%"}, "mean coordination number": {"bar": "missed, with an error in a change of 13% (15% among films), against a bar of 10% and 69% for predicting no change", "least_change_taken_as_resolved": "17%"}}, "failed": {"Tauc gap, between like materials": "an error in a change of 29%, against a bar of 9% and 24% for predicting no change"}}, "atoms_in_the_cell": {"Ge": 27, "Sb": 22, "Se": 31, "Te": 24}, "density_g_per_cm3": 5.163, "youngs_modulus_gpa": 20.356, "mean_coordination": 2.75, "mean_bond_length_angstrom": 2.625, "formation_energy_ev_per_atom": -0.056, "static_dielectric_constant": 21.361, "refractive_index": 3.925, "tauc_gap_ev": 0.733, "bulk_modulus_gpa": 17.271, "shear_modulus_gpa": 7.808, "electronic_dielectric_constant": 12.475, "hse06_gap_between_levels_at_gamma_ev": 0.906, "failures": [], "structure_from_the_learned_potential": {"cubic_cell_side_angstrom": 14.649, "positions_angstrom": {"Ge": [[7.504, 6.102, 13.2], [9.624, 11.732, 10.831], [3.463, 10.57, 2.787], [1.79, 11.916, 5.483], [7.796, 3.026, 14.564], [14.465, 0.617, 0.178], [9.91, 12.336, 8.261], [10.003, 9.594, 5.229], [9.214, 13.319, 4.546], [11.026, 0.687, 6.821], [8.247, 2.078, 4.561], [4.248, 2.073, 7.614], [7.912, 0.027, 1.516], [10.859, 1.117, 13.308], [9.621, 6.838, 12.171], [0.513, 8.844, 7.196], [14.648, 6.071, 9.718], [4.969, 13.609, 11.122], [2.672, 11.573, 8.822], [4.745, 8.563, 0.409], [13.31, 3.009, 11.414], [11.682, 13.784, 4.966], [13.625, 13.468, 8.563], [11.109, 5.375, 8.648], [10.899, 4.698, 12.613], [3.261, 10.188, 12.147], [10.686, 9.077, 12.831]], "Sb": [[13.143, 12.239, 11.955], [3.628, 4.625, 10.687], [1.643, 5.724, 0.159], [11.587, 8.705, 7.172], [12.335, 11.602, 0.059], [2.93, 4.301, 7.943], [2.395, 6.03, 4.016], [7.537, 4.234, 8.853], [7.15, 9.904, 3.0], [0.83, 10.084, 2.322], [4.86, 1.949, 11.195], [7.151, 5.614, 6.321], [2.26, 1.664, 3.493], [8.214, 8.746, 0.531], [0.653, 9.255, 11.887], [1.832, 13.821, 1.255], [5.606, 6.314, 9.653], [10.641, 7.955, 1.935], [12.973, 3.88, 2.257], [13.469, 3.312, 5.062], [6.262, 10.414, 9.794], [4.174, 14.368, 14.233]], "Se": [[12.548, 7.006, 9.962], [2.232, 8.261, 0.142], [13.543, 9.118, 5.516], [12.985, 1.155, 8.091], [7.298, 14.647, 5.127], [0.866, 11.621, 0.178], [11.028, 6.357, 6.344], [8.907, 12.624, 2.225], [3.891, 12.298, 4.39], [9.384, 1.672, 2.52], [11.143, 13.695, 11.176], [1.311, 13.417, 7.261], [3.535, 2.099, 13.457], [1.546, 6.846, 11.346], [4.688, 11.088, 0.832], [10.277, 3.508, 14.611], [2.494, 9.722, 6.207], [9.793, 11.09, 13.892], [11.62, 10.154, 10.879], [0.404, 2.771, 1.108], [0.809, 6.514, 7.481], [0.076, 12.09, 3.889], [8.486, 8.012, 4.296], [6.484, 1.844, 8.347], [14.635, 3.707, 9.534], [13.272, 4.765, 13.016], [7.343, 3.909, 12.291], [12.029, 12.227, 6.936], [9.282, 14.639, 8.294], [1.535, 3.758, 5.035], [3.862, 9.334, 9.874]], "Te": [[3.695, 4.758, 1.88], [10.753, 2.777, 10.787], [8.205, 0.348, 13.58], [4.368, 6.352, 6.518], [6.305, 3.756, 4.423], [2.412, 12.676, 11.424], [0.064, 10.321, 9.277], [14.356, 0.712, 4.37], [5.794, 7.702, 12.17], [5.444, 12.853, 8.553], [14.397, 6.323, 2.28], [6.328, 11.6, 12.307], [7.44, 6.009, 1.128], [9.135, 7.096, 9.624], [12.134, 14.424, 1.021], [4.003, 0.629, 5.504], [5.404, 0.434, 2.054], [14.45, 0.741, 12.185], [4.754, 8.309, 3.271], [11.394, 10.403, 3.13], [2.765, 1.0, 9.478], [8.289, 11.37, 6.185], [10.191, 3.062, 6.01], [12.613, 8.344, 14.408]]}}, "structure_relaxed_by_dft": {"cubic_cell_side_angstrom": 14.835, "positions_angstrom": {"Ge": [[7.595, 6.157, 13.275], [9.627, 12.001, 11.459], [3.428, 10.769, 2.764], [1.734, 12.032, 5.551], [8.025, 3.177, 14.788], [0.067, 0.569, 0.197], [10.034, 12.286, 8.387], [10.147, 9.669, 5.227], [9.449, 13.457, 4.554], [11.044, 0.66, 7.012], [8.413, 2.075, 4.676], [4.244, 2.065, 7.66], [8.226, 0.13, 1.576], [11.318, 1.031, 13.553], [9.733, 6.941, 12.273], [0.477, 8.922, 7.312], [14.769, 6.169, 9.897], [4.925, 13.813, 11.144], [2.635, 11.679, 8.987], [4.66, 8.805, 0.292], [13.534, 3.082, 11.603], [11.857, 14.072, 5.124], [13.711, 13.579, 8.602], [11.231, 5.454, 8.8], [11.063, 4.837, 12.838], [3.184, 10.234, 12.371], [10.854, 9.145, 12.905]], "Sb": [[13.298, 12.346, 12.051], [3.67, 4.709, 10.779], [1.772, 5.745, 0.199], [11.717, 8.764, 7.236], [12.81, 11.663, 0.052], [2.823, 4.233, 8.064], [2.284, 6.188, 4.079], [7.581, 4.328, 8.899], [7.258, 10.027, 2.983], [0.784, 10.157, 2.405], [4.935, 2.139, 11.35], [7.06, 5.669, 6.326], [2.347, 1.685, 3.358], [8.185, 8.843, 0.452], [0.604, 9.375, 12.044], [2.139, 14.145, 1.479], [5.65, 6.38, 9.697], [10.624, 8.01, 1.862], [13.267, 3.803, 2.159], [13.776, 3.363, 5.02], [6.264, 10.541, 9.942], [4.305, 0.005, 14.484]], "Se": [[12.655, 7.12, 10.102], [2.149, 8.341, 0.209], [13.702, 9.154, 5.601], [13.064, 1.092, 8.225], [7.531, 14.776, 5.167], [0.623, 11.501, 0.181], [11.18, 6.415, 6.448], [9.184, 12.863, 2.19], [3.845, 12.444, 4.427], [9.642, 1.785, 2.648], [11.276, 13.965, 11.693], [1.251, 13.515, 7.355], [3.687, 2.397, 13.673], [1.532, 6.955, 11.458], [4.588, 11.307, 0.778], [10.443, 3.859, 0.069], [2.439, 9.817, 6.265], [9.797, 11.062, 13.889], [11.729, 10.366, 10.982], [0.554, 2.786, 1.08], [0.739, 6.58, 7.649], [0.049, 12.212, 3.924], [8.575, 8.108, 4.28], [6.498, 1.956, 8.453], [14.745, 3.787, 9.646], [13.456, 4.878, 13.17], [7.535, 3.93, 12.435], [12.18, 12.372, 6.915], [9.39, 14.594, 8.499], [1.456, 3.993, 5.157], [3.859, 9.445, 10.064]], "Te": [[3.745, 4.884, 2.029], [10.949, 2.869, 11.064], [8.592, 0.521, 13.843], [4.245, 6.288, 6.525], [6.409, 3.688, 4.446], [2.389, 12.736, 11.595], [0.034, 10.418, 9.384], [14.68, 0.771, 4.351], [5.87, 7.731, 12.21], [5.428, 12.914, 8.604], [14.582, 6.3, 2.187], [6.422, 11.856, 12.401], [7.368, 6.135, 1.043], [9.282, 7.195, 9.709], [12.563, 14.48, 1.025], [4.0, 0.571, 5.584], [5.677, 0.476, 2.095], [14.783, 0.819, 12.344], [4.824, 8.523, 3.195], [11.51, 10.421, 3.103], [2.849, 1.02, 9.662], [8.459, 11.512, 6.11], [10.172, 3.048, 6.301], [12.683, 8.377, 14.585]]}}, "run_times": ["melt and quench on a learned NEP in LAMMPS, and an anneal on PET-MAD-S 1.6, 6 runs (96 to 104 atoms): 726 to 1,140 s each on 4 vCPUs (AMD EPYC, Intel Xeon).", "r²SCAN+rVV10 relaxation in VASP, 6 runs (96 to 104 atoms): 702 to 1,949 s each on 16 vCPUs (AMD EPYC).", "r²SCAN response to a field in VASP, 4 runs (96 to 104 atoms): 3,192 to 9,360 s each on 16 vCPUs (AMD EPYC).", "r²SCAN+rVV10 force constants in VASP, 4 runs (96 to 104 atoms): 483 to 984 s each on 16 vCPUs (AMD EPYC, Intel Xeon).", "r²SCAN+rVV10 elastic constants in VASP, 6 runs (96 to 104 atoms): 735 to 1,640 s each on 16 vCPUs (AMD EPYC).", "HSE06 levels in VASP, 4 runs (96 to 104 atoms): 173 to 304 s each on 16 vCPUs (AMD EPYC).", "r²SCAN optical spectrum in VASP, 4 runs (96 to 104 atoms): 511 to 1,093 s each on 16 vCPUs (AMD EPYC)."]}